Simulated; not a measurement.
{"formula": "WO3", "space_group": "P-1", "property": "effective masses", "method": {"name": "r²SCAN without spin–orbit coupling or phonons, as the bare bands' conductivity masses, averaged over each edge's carriers at 300 K", "program": "The DFT code and BoltzTraP2 26.3.1", "known_error": "We have no test on bands as narrow as its holes', whose masses depend strongly on the functional, and whose real carriers often hop as small polarons, while in our tests the electrons' masses of 12 semiconductors were 8% off HSE06's."}, "notes": ["A carrier's mass is the harmonic mean over directions.", "The distance to the next band is the least at one k-point, among the states within 0.1 eV of the edge.", "Spin–orbit coupling on its heavy atoms can change the masses markedly.", "Values are capped at 50 mₑ. A heavier mass is only rough, and the interpolation's noise can make it far too light.", "The remaining notes are on the crystal's structure and ground state.", "The gap in r²SCAN is typically 20 to 30% too narrow, by our tests."], "values": {"electron_mass_mₑ": 0.51, "electron_masses_by_direction_mₑ": {"at 8° from a": 0.31, "at 8° from the normal to the ac plane": 0.38, "along c": "over 50"}, "electron_density_of_states_mass_mₑ": 1.6, "effective_density_of_conduction_states_at_300_K_per_cm3": 5.2e+19, "conduction_bottom_at": "Γ", "distance_to_the_next_conduction_band_eV": 0.0, "hole_mass_mₑ": 3.0, "hole_masses_by_direction_mₑ": {"at 4° from b": 1.7, "at 4° from the normal to the bc plane": 2.8, "along c": 39}, "hole_density_of_states_mass_mₑ": 6.0, "effective_density_of_valence_states_at_300_K_per_cm3": 3.7e+20, "valence_top_at": "Γ", "distance_to_the_next_valence_band_eV": 0.0}, "measured": ["Measured on WO3 (P21/c): electron mass 0.9 m_e (298 K, approximate value)."], "structure": {"cell": {"a": 7.361, "b": 7.525, "c": 7.734, "alpha": 89.02, "beta": 89.31, "gamma": 89.33}, "sites": [["W", "2i", 0.2429, 0.022, 0.284], ["W", "2i", 0.2488, 0.5244, 0.2167], ["W", "2i", 0.2514, 0.5292, 0.7192], ["W", "2i", 0.257, 0.0267, 0.7815], ["O", "2i", -0.0001, 0.9667, 0.2828], ["O", "2i", 0.0019, 0.4663, 0.7805], ["O", "2i", 0.2178, 0.5351, 0.4947], ["O", "2i", 0.2154, 0.0342, 1.0052], ["O", "2i", 0.2169, 0.2586, 0.276], ["O", "2i", 0.214, 0.7588, 0.7693], ["O", "2i", 0.2855, 0.7589, 0.2246], ["O", "2i", 0.2835, 0.2585, 0.731], ["O", "2i", 0.2823, 0.488, 0.9947], ["O", "2i", 0.2843, 0.9871, 0.5054], ["O", "2i", 0.4979, 0.4655, 0.282], ["O", "2i", 0.4996, 0.0331, 0.2153]], "relaxed_in": "r²SCAN", "starting_structure": "a measured one from the Crystallography Open Database"}, "ground_state": {"method": "r²SCAN", "program": "dft", "energy_above_hull_meV_per_atom": 0, "magnetic_order": "none"}, "notes_on_the_results": {"notes": ["Electrons, whose edge lies at Γ: 0.31 mₑ at 8° from a, 0.38 at 8° from the normal to the ac plane and 53 along c, with a harmonic mean of 0.51. Their density-of-states mass, with all bands and valleys, is 1.62 mₑ. At the edge's own wavevector, the next band lies 0.04 eV higher. Among the states within 0.1 eV of the edge, that vertical distance falls to zero."]}, "run_times": {"this_property": ["r²SCAN single point with band energies, 5 runs (32 atoms, 3×3×3 k-mesh): from 18 s (bands at 68 k-points) to 48 s (bands at 320 k-points) on 16 vCPUs (AMD EPYC), summing to 2.9 min.", "BoltzTraP2, band interpolation and Boltzmann transport (32 atoms, 12 bands, 587 irreducible k-points): 7 s on 4 vCPUs (AMD EPYC).", "Together these used 47 vCPU-minutes."]}}